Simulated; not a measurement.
{"formula": "Nb2Co2Pt", "space_group": "P4/mbm", "property": "plasma frequency and Fermi velocity", "method": {"name": "r²SCAN", "program": "The DFT code and BoltzTraP2 26.3.1", "known_error": "In our tests on 28 metals, its plasma frequencies missed the measured ones by 13% in the median and were mostly too high, most of all in the magnets Fe and FeSn, at 1.7 and 2.6 times the measured."}, "notes": ["BoltzTraP2 interpolated the bands from 648 irreducible k-points. The sums over the Fermi surface are at 300 K, without spin–orbit coupling. The plasma frequency is Drude's, unscreened. All electrons are taken to have one mean free path λ, which isn't calculated. Correlations that make electrons heavier are left out.", "These are the figures of the magnetic order that is given, and can change much with that order.", "The remaining notes are on the crystal's structure and ground state.", "r²SCAN puts the magnetic metals Cr, Fe and Co too low in energy beside many of their compounds, so one that has been made can seem unstable, most of all where that element is among its competing phases.", "r²SCAN can give a metal moments that are too large, or that the real one lacks, and can choose the wrong order."], "values": {"plasma_frequency_eV": 2.84, "rms_fermi_velocity_1e5_m_per_s": 3.08, "resistivity_times_mean_free_path_1e-16_ohm_m2": 20.5, "lowest_plasma_frequency_eV": 2.31, "highest_plasma_frequency_eV": 3.68, "resistivity_times_mean_free_path_along_best_axis_1e-16_ohm_m2": 13.4, "resistivity_times_mean_free_path_along_worst_axis_1e-16_ohm_m2": 28.1}, "structure": {"cell": {"a": 6.866, "c": 3}, "sites": [["Nb", "4g", 0.1726, 0.6726, 0], ["Co", "4h", 0.3713, 0.8713, 0.5], ["Pt", "2b", 0, 0, 0.5]], "relaxed_in": "r²SCAN", "starting_structure": "a calculated one from the Open Quantum Materials Database"}, "ground_state": {"method": "r²SCAN", "program": "dft", "energy_above_hull_meV_per_atom": 21, "magnetic_order": "antiferromagnetic"}, "notes_on_the_results": {"notes": ["The plasma frequency is 2.31 eV in the ab plane and 3.68 along c, with a root mean square of 2.84. On their own k-mesh, these sums have 0.46 states per eV and atom at the Fermi level.", "The resistivity times λ is 28.1 × 10⁻¹⁶ Ω m² in the ab plane and 13.4 along c, with a harmonic mean of 20.5."]}, "run_times": {"this_property": ["r²SCAN single point with band energies, 6 runs (10 atoms, 600 k-points, spin-polarised): from 21 s (bands at 99 k-points) to 34 s (bands at 320 k-points) on 16 vCPUs (AMD EPYC), summing to 2.9 min.", "BoltzTraP2, band interpolation and Boltzmann transport, 3 runs (10 atoms, 14 bands): from 4 s (99 irreducible k-points) to 5 s (648 irreducible k-points) on 4 vCPUs (AMD EPYC), summing to 13 s.", "Together these used 47 vCPU-minutes."]}}